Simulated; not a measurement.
{"formula": "Ba2Sr5Zn", "space_group": "Pbam", "property": "magnetic moments under pressure", "method": {"name": "r²SCAN, from cells of slightly less and more volume with the shape and atoms relaxed, at 0 K", "program": "dft", "known_error": "In our tests of r²SCAN on three strongly magnetic metals, the net moment's fall with pressure was within 12% of the measured one in two of them, but three times too small in YFe₂, and in 29 crystals whose d ln m/d ln V was 1 or more, another meta-GGA found no magnetic order in half, and typically differed by a factor of two in the rest."}, "notes": ["The remaining notes are on the crystal's structure and ground state.", "r²SCAN can give a metal moments that are too large, or that the real one lacks, and can choose the wrong order."], "caution": "Some of these results are doubtful; see the notes after them.", "structure": {"cell": {"a": 10.414, "b": 18.832, "c": 4.213}, "sites": [["Ba", "4g", 0.1907, 0.3932, 0], ["Sr", "2b", 0, 0, 0.5], ["Sr", "4g", 0.1843, 0.606, 0], ["Sr", "4h", 0.0043, 0.2194, 0.5], ["Zn", "2d", 0, 0.5, 0.5]], "relaxed_in": "r²SCAN", "starting_structure": "a calculated one from the Alexandria database"}, "values": {"log_moment_slope_with_log_volume": 0.31, "hydrostatic_bulk_modulus_GPa": 12.3}, "ground_state": {"method": "r²SCAN", "program": "dft", "energy_above_hull_meV_per_atom": 25, "magnetic_order": "ferromagnetic"}, "notes_on_the_results": {"notes": ["With 2% less and more volume (steps of 0.02 in ln V), and the shape and atoms relaxed, in the same magnetic order, the pressure changes by +0.25 and −0.24 GPa, which is a bulk modulus of 12.3 GPa. Each 1% of volume changes a by 0.35%, b by 0.33% and c by 0.31%.", "The integral of the spin density's size, which is 0.46 μB per atom, changes by −0.60% when squeezed and by +0.64% when stretched, so d ln m/d ln V is 0.31. The net moment changes by +0.005 and −0.004 μB per formula unit.", "Its elastic constants didn't settle whether the structure is mechanically stable, and these results are for it with its symmetry kept."]}, "run_times": {"this_property": ["r²SCAN relaxation in a fixed cell, 6 runs (16 atoms, 108 k-points, spin-polarised): from 2.5 min (1 step) to 4.5 min (4 steps) on 16 vCPUs (Intel Xeon), summing to 21 min."]}}